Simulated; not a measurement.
{"formula": "LaZnAsO", "space_group": "P4/nmm", "property": "point defect", "of": {"defect": "As on O's site"}, "method": {"name": "r²SCAN supercell at one k-point, searched from several starting structures in PBEsol, corrected for its size, and set against HSE06's band edges", "program": "VASP 6.6.1, with our DFT code for the band edges and the permittivity, and pydefect 0.10.1 for the correction", "known_error": "This sort of defect wasn't checked systematically, but donors' levels deeper than 0.1 eV were 0.4 eV from measured ones on average, and anion vacancies' 0.6 eV; formation energies were 0.5 eV off for Schottky and Frenkel pairs, nearly all in halides, and a like calculation of neutral oxygen vacancies was 0.8 eV off."}, "notes": ["Charges from +1 to −1 were calculated, in a supercell of 64 atoms whose images lie 11.6 Å apart. There, at one mean-value k-point, away from Γ, VASP relaxed nine defect structures with PBEsol, and then, with r²SCAN, the best at each charge that the defect held. A relaxation stops, often at its first step in the second functional, once it is predicted to gain under 4 meV more in the first or 8 meV in the second, and that gain is counted. One that runs out of steps may have up to 50 meV left. The size correction (after Kumagai and Oba) uses a static permittivity of 20 to 26 by axis.", "O₂ is taken as no richer than at 1000 K and 1 bar, and all else is at 0 K.", "Only the nearest neighbours are listed, so longer bonds may be left out."], "caution": "Some of these results are doubtful; see the notes after them.", "structure": {"origin_choice": 2, "cell": {"a": 4.09, "c": 9.109}, "sites": [["La", "2c", 0.25, 0.25, 0.3662], ["Zn", "2a", 0.75, 0.25, 0], ["As", "2c", 0.25, 0.25, 0.8314], ["O", "2b", 0.75, 0.25, 0.5]], "relaxed_in": "r²SCAN", "starting_structure": "a calculated one from the Materials Project"}, "values": {"host_band_gap_eV": 1.31, "stable_charges": [1, -1], "further_charges_may_be_stable": true, "transition_levels": [{"charges": "+1/-1", "above_valence_band_eV": 0.55, "below_conduction_band_eV": 0.76}], "formation_energy_with_fermi_level_at_valence_band_top_eV": {"+1": 3.72, "-1": 4.82}, "formation_energy_with_fermi_level_in_mid_gap_eV": 4.16, "growth_for_these_energies": {"favours_the_defect": "most", "chemical_potentials_from_elements_at_0_K_eV": {"As": -0.16, "O": -4.31}, "in_equilibrium_with": ["solid LaZn₃As₃ (structure by analogy)", "solid LaAs from the Materials Project", "solid ZnAs₂ from the Materials Project"]}, "opposite_growth": {"chemical_potentials_from_elements_at_0_K_eV": {"As": -0.77, "O": -3.27}, "in_equilibrium_with": ["elemental Zn", "solid La₂O₃ from the Materials Project", "solid ZnO from the Materials Project"], "adds_to_formation_energy_eV": 1.65}}, "ground_state": {"method": "r²SCAN", "program": "our DFT code", "energy_above_hull_meV_per_atom": 0, "magnetic_order": "none"}, "notes_on_the_results": {"notes": ["Aligned by the mean electrostatic potential, HSE06's valence-band top lies 0.22 eV below r²SCAN's, and its conduction-band bottom 0.21 eV above r²SCAN's, whose gap is 0.88 eV with the supercell's settings. Unless it is said below, a deep level stays put while those edges move, so its depth changes by that edge's shift.", "The level (+1/−1) takes more than one electron at once, but there the charge 0 lies 0.02 eV higher with its hole self-trapped (and its self-interaction taken out), so near that a negative U isn't shown.", "At a charge of −1, it has 4 La at 2.67 Å and 4 O at 3.01 to 3.04 Å, where O had 4 La at 2.38 Å and 4 O at 2.89 Å. At a charge of +1, it has 1 As at 2.44 Å, 3 La at 2.69 to 2.90 Å and 2 O at 2.99 Å, where O had 4 La at 2.38 Å and 4 O at 2.89 Å (of which 1 La is now 3.07 Å away and 2 O are now 3.25 Å away), and lies 1.0 Å off the site.", "The following capture's numbers are only for information, and aren't settled, since one of its two states is never stable. At a charge of 0 the defect can capture an electron from the conduction-band bottom, which frees 0.78 eV. The atoms then move, by 2.6 amu^½ Å in mass-weighted distance, and give 0.37 eV to phonons, so the emission peaks at 0.41 eV. Of that relaxation, 0.13 eV is the correction for the cell's size, mostly for the ions' polarisation beyond it. The motion and its forces are only those within the cell. By the forces that set off that motion, the phonons' mean energy is 42 meV, and so the Huang–Rhys factor is 8.8. That makes the band 0.29 eV wide at half its height in the cold, and 0.36 eV at 300 K. The two states' parabolas cross 0.11 eV up, which is the classical barrier to capture without light. Any error in HSE06's gap passes into these energies. This capture is at the level (0/−1), 0.53 eV above the valence-band top and 0.78 eV below the conduction-band bottom. That isn't among the levels above, since the state at a charge of 0 misses being stable by 0.02 eV where it comes nearest. In that state the hole traps itself. 38% of its orbital is on one As, with 17% in all on two La nearby. The As's 4 bonds to La, of 2.67 Å, lengthen by 0.04 Å.", "With the Fermi level at the valence-band top, the formation energy is 4.29 eV at a charge of 0. By these runs that charge is never stable.", "The remaining notes are on the crystal's structure and ground state.", "At its size, the gap in r²SCAN is typically 20 to 40% too narrow, by our tests, and can be under half the real one."]}, "run_times": {"this_property": ["Our DFT code, r²SCAN single point (8 atoms, 64 k-points): 7 s on 4 vCPUs (AMD EPYC).", "Our DFT code, HSE06 single point with band energies (8 atoms, 147 k-points, bands at 3 k-points): 74 s on 16 vCPUs (AMD EPYC).", "Our DFT code, r²SCAN single point with band energies (8 atoms, 128 k-points, bands at 4 k-points): 8 s on 4 vCPUs (AMD EPYC).", "Our DFT code, r²SCAN DFPT Γ-point phonons, permittivity and Born charges with their ground state (8 atoms, 144 k-points, 1,152-point k-mesh for the density and further k-points of its own for the field's response): 57 s on 16 vCPUs (AMD EPYC).", "pydefect, finite-size charge corrections, 13 runs: 2 to 4 s each on 4 vCPUs (AMD EPYC), summing to 33 s.", "Its runs, timed or not, include those on the perfect crystal, and any on an element, but not those behind its hull of competing phases."]}}